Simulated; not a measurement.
{"formula": "Fe3Al", "space_group": "I4/mmm", "property": "magnetocrystalline anisotropy and orbital moments", "method": {"name": "r²SCAN with spin–orbit coupling, in the projected form, by second variation, summed by tetrahedra, without the spins' canting", "program": "dft", "known_error": "On 20 ferromagnetic metals in our tests, given their measured structures and orders, it had the measured easy direction for 16 and the anisotropy constant within a factor of two for 10, but another order can reverse its sign. r²SCAN has no unique form for spins that can tilt. On 60 random magnets with small cells, in the DFT code but with smearing, older PAW data and coarser k-meshes, the spin–orbit part in its multicollinear form, which we trust less, differed from the projected form's by a median of 21%, and had the other sign for 6."}, "notes": ["Spin–orbit coupling is added to the collinear state by second variation. In r²SCAN the spin moments within atomic spheres are Fe1 2.69, Fe2 2.62, Fe3 2.70, Al −0.13 μB.", "The anisotropy field is 2K/M, the magnetic hardness is √(K/μ₀M²), and the bound on the energy product is for a coercivity as large as that field.", "The anisotropy is for 0 K, and includes the dipolar energy. We haven't tested the orbital moments against measurements.", "An element's sites are numbered as they come in the structure.", "The remaining notes are on the crystal's structure and ground state.", "r²SCAN puts the magnetic metals Cr, Fe and Co too low in energy beside many of their compounds, so one that has been made can seem unstable, most of all where that element is among its competing phases.", "r²SCAN can give a metal moments that are too large, or that the real one lacks, and can choose the wrong order."], "caution": "The crystal's structure or ground state is in some doubt; see the notes after the results.", "values": {"anisotropy_constant_MJ_per_m3": 2.07, "anisotropy_energy_meV_per_magnetic_atom": 0.21, "easy_axis": "c", "direction_is_clear_of_the_k_point_error": true, "anisotropy_field_T": 2.9, "magnetic_hardness_parameter": 0.9, "bound_on_the_energy_product_kJ_per_m3": 644, "spin_magnetisation_T": 1.8, "orbital_moments_μB": {"spins along c": {"Fe1": 0.073, "Fe2": 0.078, "Fe3": 0.053, "Al": -0.001}, "spins along a": {"Fe1": 0.052, "Fe2": 0.059, "Fe3": 0.047, "Al": -0.002}}}, "measured": ["Measured on Fe3Al (phase not stated): magnetic anisotropy constant 0.004 MJ/m³ (quenched, disordered, 13.9 wt% Al).", "Measured on Fe3Al (Fm-3m): magnetic anisotropy constant -0.008 MJ/m³ (298 K, annealed, fully ordered, 13.9 wt% Al).", "Measured on Fe3Al (Fe3Al-type ordered, Fm-3m): magnetic anisotropy constant -0.008 MJ/m³ (298 K, K1, annealed, ordered).", "Measured on Fe3Al (Fm-3m): saturation magnetisation 1.4 T.", "Measured on Fe3Al (phase not stated): saturation magnetisation 1.4 T (13 wt% Al).", "Measured on Fe3Al (Fm-3m): saturation magnetisation 1.1 T (293 K)."], "structure": {"cell": {"a": 3.861, "c": 13.059}, "sites": [["Fe", "4c", 0, 0.5, 0], ["Fe", "4d", 0, 0.5, 0.25], ["Fe", "4e", 0, 0, 0.1265], ["Al", "4e", 0, 0, 0.3725]], "relaxed_in": "r²SCAN", "starting_structure": "a calculated one from the Alexandria database"}, "ground_state": {"method": "r²SCAN", "program": "dft", "energy_above_hull_meV_per_atom": 30, "magnetic_order": "ferromagnetic"}, "notes_on_the_results": {"notes": ["The easy axis is c. Spins at right angles to it, along a, cost 0.210 meV per magnetic atom more, so K = 2.07 MJ/m³, to within about 0.05 from the k-points and how they are summed.", "In meV per magnetic atom, the energy along a less that along c is made of +0.198 from spin–orbit coupling in second variation with smearing, +0.010 from removing the smearing and +0.002 from the dipolar fields between the atoms (without a sample's shape). Half the change in each element's spin–orbit energy is Fe +0.196, Al −0.001. That splits what two elements cause together equally between them, and would add up to the first part if second order were exact.", "Orbital moments are means over a site's atoms, projected on orthogonalised (Löwdin) atomic orbitals, in second variation, and positive where parallel to the atom's spin.", "The dipolar part is summed over the spin density of the run without spin–orbit coupling. It leaves out each atom's field on itself, taking an atom to be all the points that lie nearest to it.", "In its projected form, r²SCAN sees the spin density only along the direction that is being tested, so a tilt of the spins away from that direction has no exchange field. Symmetry lets the spins cant when they lie along some of these directions. The projected form leaves out the energy of that canting, which can exceed the whole anisotropy, and reverse its sign.", "The finest k-mesh has 4,096 points. The directions' energies are summed on it by tetrahedra, which have no smearing but converge more slowly with the k-mesh. The density, the spin and orbital moments and the elements' shares have a Gaussian smearing of 0.1 eV. The PAW data and the cutoff, of 561 eV, are the defaults of the DFT code.", "The remaining notes are on the crystal's structure and ground state.", "The crystal lies 30 meV per atom above another structure of this formula, one from our own calculations in space group R-3m."]}, "run_times": {"this_property": ["r²SCAN single point (8 atoms, 512 k-points, spin-polarised): 18 s on 4 vCPUs (Intel Xeon).", "NumPy and SciPy, dipolar sum over the spin density: 4 s on 4 vCPUs (Intel Xeon).", "r²SCAN single point with force-theorem magnetic anisotropy, continued from the converged state, 2 runs (8 atoms, 512 k-points, spin-polarised): 53 s and 3.1 min (4,096-point k-mesh for the non-self-consistent bands) on 4 vCPUs (Intel Xeon).", "Together these used 18 vCPU-minutes."]}}